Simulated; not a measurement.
{"reaction": "Mo(OMe)4 → MoH(OMe)3 + HCHO", "what": "β-Hydride elimination from OMe in tetramethoxomolybdenum, in the gas", "ligands": {"OMe": "methoxo"}, "about": "Each species is calculated as one uncharged molecule in vacuum, in its lowest form found, whatever its form in a real solid, liquid or vapour. Molecules are chosen to fill series, and some have never been made.", "series": ["β-Hydride elimination from OMe in M(OMe)4, in the gas", "β-Hydride elimination from X in MoX4, in the gas"], "method": {"program": "The DFT code, in Gaussian basis sets, with all electrons and scalar relativity (X2C).", "structures": "Shapes, conformers and spins were searched with the learned potential OrbMol-v2. The lowest few of each spin were then relaxed in PBE0-D3(BJ), which also gave the harmonic vibrations. That used x2c-TZVPPall on C and H, and the energies' basis on other atoms.", "energies": "Single points on those structures, each with a search for lower electronic states, in x2c-TZVPPall (quadruple zeta from K on) with added diffuse functions, and with no counterpoise correction. Open shells are unrestricted, and so is a singlet where that lowers it. Each species has the spin that is lowest in ωB97M-V, which is the main method. ωB97M(2) is a double hybrid. Its second-order term can fail badly for a partly filled d shell, above all in the first row.", "CCSD(T)": "On restricted Hartree–Fock orbitals, in x2c-TZVPPall, plus MP2's change on going to x2c-QZVPPall with added diffuse functions. Hf to Hg instead have cc-pwCVTZ-PP and cc-pwCVQZ-PP, with core potentials. The valence is correlated, with any shells just under it, and the rest is frozen. It isn't extrapolated to a complete basis.", "thermal_terms": "An ideal gas at 1 bar, of rigid rotors with PBE0-D3(BJ)'s unscaled harmonic vibrations. The entropy of modes under about 100 cm⁻¹ is damped by Grimme's formula. Only one conformer counts, so entropies and free energies of floppy molecules are rough. All the methods share these terms, and the spin–orbit shift.", "charges_and_bond_orders": "Intrinsic charges and spin populations come from the DFT code's own form of intrinsic atomic orbitals, and bond orders are Wiberg–Mayer indices in similar orbitals.", "spin_orbit_coupling": "Its shift is that of self-consistent two-component PBE0, in a triple-zeta basis with spin–orbit core potentials on heavy atoms. A light degenerate radical has its first-order lowering instead, and a free F, Cl or Br atom has its hydride's shift plus that lowering (an atom's from the DFT code's built-in PBE atom)."}, "check_against_measurements": "This kind of step is unchecked, as the check had no such case. On 16 measured enthalpies of reductive elimination (of H2, CH4, SiH4 or a halogen, mostly from groups 13 and 14), ωB97M-V is off by a mean of 11 kJ/mol (3.7%), and passes the marks that were set beforehand.", "check_of_the_search": "Of 139 random reactions that were searched again, with 2.5 times the effort and other random starts, 0 of 263 species and 2 of 32 saddles came out over 4 kJ/mol lower. The largest fall in a barrier was 41 kJ/mol (13%). The reaction enthalpies moved by a mean of 0.1 kJ/mol (0.04%). That leaves out 1 whose repeat hadn't ended.", "doubts": ["Some of these results are doubtful; see the notes after them."], "products_less_reactants": {"enthalpy_at_298_K_kJ_per_mol": {"ωB97M-V": 139.5, "PBE0-D3(BJ)": 141.9, "r²SCAN-D4": 151.8, "ωB97M(2)": 156.8, "CCSD(T)": 140.2}, "agreement": "The 5 values agree on its sign. They span 17 kJ/mol, or 12% of ωB97M-V's.", "its_parts_kJ_per_mol": {"ωB97M-V electronic energy": 161.5, "spin–orbit shift": 0.2, "PBE0-D3(BJ) zero-point energy": -26.2, "heating to 298 K": 4.0}, "PBE0-D3(BJ)_entropy_at_298_K_J_per_mol_K": 187, "ωB97M-V_Gibbs_energy_at_1_bar_kJ_per_mol": {"298 K": 84, "500 K": 44, "700 K": 5}, "D3(BJ)_dispersion's_part_of_PBE0's_value_kJ_per_mol": 9.1}, "barrier": {"path": "One step, in the reactant's spin, in which a hydrogen moves from the ligand's β carbon to the centre, through a four-membered ring. No other mechanism was searched, and one may be faster. No saddle in the product's spin was searched, nor the crossing to it, so the real rate may be higher or lower by powers of ten.", "search": "It's the lowest found in 40 tries with the learned potential OrbMol-v2, refined in PBE0-D3(BJ). Only the potential's own saddle, which lies close by, was followed downhill to both sides.", "check_against_measurements": "This reaction counts as unchecked, as the check had too few cases like it. A check on 9 measured activation energies (of β-hydride elimination from alkyls of B, Al and Ga, and of the decay of SiH4, Si2H6 and GeH4) missed its marks, as only 5 gave a saddle in PBE0. With ωB97M-V added for such saddles, 9 of the same cases give one, and ωB97M-V is off by a mean of 10 kJ/mol (6.3%), and most on Si2H6, whose saddle lies under its products. Its changes between like molecules are 83% off, and too few are clear for a verdict.", "notes": ["The saddle is a singlet, and leads to products of that spin or to their complex. Reaching the triplet product needs a change of spin, and a saddle in that spin may lie lower.", "In enthalpy the saddle lies below the separate products, so parting those takes more than this barrier."], "from_the_separate_reactants_to_the_saddle_without_tunnelling": {"enthalpy_at_298_K_kJ_per_mol": {"ωB97M-V": 91.8, "PBE0-D3(BJ)": 80.2, "r²SCAN-D4": 65.6, "ωB97M(2)": 78.6, "CCSD(T)": 70.9}, "agreement": "The 5 values agree on its sign. They span 26 kJ/mol, or 29% of ωB97M-V's.", "its_parts_kJ_per_mol": {"ωB97M-V electronic energy": 104.3, "spin–orbit shift": 0.2, "PBE0-D3(BJ) zero-point energy": -7.6, "heating to 298 K": -5.1}, "PBE0-D3(BJ)_entropy_at_298_K_J_per_mol_K": -29, "ωB97M-V_Gibbs_energy_at_1_bar_kJ_per_mol": {"298 K": 100, "500 K": 102, "700 K": 103}, "D3(BJ)_dispersion's_part_of_PBE0's_value_kJ_per_mol": -5.0}, "saddle_in_PBE0-D3(BJ)": {"imaginary_wavenumber_cm⁻¹": 832, "breaking": [{"bond": "C–H", "length_Å": 1.539, "order": 0.37}, {"bond": "Mo–O", "length_Å": 2.037, "order": 0.62}], "forming": [{"bond": "Mo–H", "length_Å": 1.705, "order": 0.55}], "moving_hydrogen's_intrinsic_charge_e": 0.02, "centre's_intrinsic_charge_e": 1.28, "atoms_Å": "Mo 0.000 0.000 0.000; C -0.289 2.367 1.936; O -0.422 1.672 0.741; H -1.263 2.756 2.250; H 0.098 1.711 2.723; H 0.390 3.215 1.801; C 1.817 0.097 1.249; O 0.761 -0.448 1.836; H 2.663 -0.564 1.034; H 1.619 0.485 -0.227; H 2.122 1.093 1.585; C -2.287 1.254 -1.642; O -1.443 0.260 -1.165; H -3.318 0.889 -1.675; H -2.240 2.128 -0.981; H -1.990 1.559 -2.650; C 0.995 -2.893 0.058; O 0.415 -1.731 -0.444; H 1.920 -3.107 -0.484; H 1.209 -2.767 1.124; H 0.307 -3.731 -0.077"}}, "rates": {"method": "Transition-state theory for this one path, with no tunnelling or recrossing. It's capped where the step or its reverse would outrun the collisions of hard spheres 5 Å across. No saddle in the product's spin was searched, nor the crossing to it, so the real rate may be higher or lower by powers of ten. It's the forward rate alone, in the high-pressure limit, so a small molecule at a reactor's pressure can be far slower, and a surface far faster. The rates aren't checked against measurements, and an error of 10 kJ/mol changes one 8-fold at 300 °C. The methods share their entropies, whose error can be tenfold too, and isn't in the spread.", "200 °C": {"log10_of_the_rate_per_s": {"ωB97M-V": 1.7, "PBE0-D3(BJ)": 3.0, "r²SCAN-D4": 3.0, "ωB97M(2)": 2.5, "CCSD(T)": 4.0}, "spread_across_methods_in_powers_of_ten": 2.3, "in_ωB97M-V": {"set_by": "the saddle", "ΔH_kJ_per_mol": 91, "log10_of_the_prefactor_of_exp(−ΔH/RT)_per_s": 11.7}}, "300 °C": {"log10_of_the_rate_per_s": {"ωB97M-V": 3.7, "PBE0-D3(BJ)": 4.8, "r²SCAN-D4": 6.0, "ωB97M(2)": 4.9, "CCSD(T)": 5.6}, "spread_across_methods_in_powers_of_ten": 2.3, "in_ωB97M-V": {"set_by": "the saddle", "ΔH_kJ_per_mol": 90, "log10_of_the_prefactor_of_exp(−ΔH/RT)_per_s": 12.0}}, "400 °C": {"log10_of_the_rate_per_s": {"ωB97M-V": 5.2, "PBE0-D3(BJ)": 6.1, "r²SCAN-D4": 7.2, "ωB97M(2)": 6.2, "CCSD(T)": 6.8}, "spread_across_methods_in_powers_of_ten": 2.0, "in_ωB97M-V": {"set_by": "the saddle", "ΔH_kJ_per_mol": 90, "log10_of_the_prefactor_of_exp(−ΔH/RT)_per_s": 12.1}}}, "species": [{"species": "Mo(OMe)4", "name": "tetramethoxomolybdenum", "formula": "C4H12MoO4", "spin": "singlet", "spins_tried": ["singlet", "triplet"], "electronic_energies_of_other_low_spins_over_this_one_kJ_per_mol": {"triplet": {"ωB97M-V": 3.0, "PBE0-D3(BJ)": -7.9, "r²SCAN-D4": -2.9, "ωB97M(2)": 14.1}}, "starts_relaxed": {"by the learned potential": 74, "by DFT, until clearly higher": 4}, "in_PBE0-D3(BJ)": {"bonds_to_the_centre": [{"ligand": "OMe", "count": 4, "distances_Å": {"Mo–O": 1.856}, "bond_order": 0.97, "relaxed_force_constant_N_per_m": 379, "ligand's_intrinsic_charge_e": -0.32}], "angles_degrees": {"O–Mo–O": [95, 96, 143]}, "centre's_charge_e": {"intrinsic": 1.28, "Bader": 2.12}, "dipole_moment_D": 0.01, "highest_filled_level_eV": -4.92, "orbital_gap_eV": 3.75, "zero_point_energy_kJ_per_mol": 439.2, "entropy_at_298_K_J_per_mol_K": 499, "strongest_harmonic_infrared_bands_[cm⁻¹,km/mol]": [[595, 244], [622, 205], [1139, 1126], [3009, 327], [3080, 120]], "atoms_Å": "Mo 0.000 0.000 0.000; C -1.637 1.311 2.143; O -0.571 1.256 1.242; H -2.593 1.341 1.608; H -1.634 0.442 2.807; H -1.545 2.216 2.750; C 2.928 0.264 -0.595; O 1.818 0.275 0.254; H 3.061 -0.727 -1.044; H 2.814 1.000 -1.397; H 3.822 0.512 -0.017; C -1.720 1.339 -2.061; O -1.391 0.294 -1.194; H -2.612 1.063 -2.631; H -1.930 2.255 -1.499; H -0.904 1.537 -2.763; C 0.435 -2.922 0.518; O 0.145 -1.826 -0.299; H 0.382 -3.836 -0.078; H 1.443 -2.833 0.939; H -0.283 -2.998 1.340"}}, {"species": "MoH(OMe)3", "name": "hydridotrimethoxomolybdenum", "formula": "C3H10MoO3", "spin": "triplet", "⟨S²⟩_in_ωB97M-V": 2.009, "spins_tried": ["singlet", "triplet"], "electronic_energies_of_other_low_spins_over_this_one_kJ_per_mol": {"broken-symmetry singlet (a mixture of spins, with ⟨S²⟩ = 1.00 in ωB97M-V)": {"ωB97M-V": 36.6, "PBE0-D3(BJ)": 37.5, "r²SCAN-D4": 39.0, "ωB97M(2)": 36.0}}, "starts_relaxed": {"by the learned potential": 66, "by DFT, until clearly higher": 5}, "in_PBE0-D3(BJ)": {"bonds_to_the_centre": [{"ligand": "H", "count": 1, "distances_Å": {"Mo–H": 1.678}, "bond_order": 0.86, "relaxed_force_constant_N_per_m": 217, "ligand's_intrinsic_charge_e": -0.2}, {"ligand": "OMe", "count": 3, "distances_Å": {"Mo–O": 1.872}, "bond_order": 0.91, "relaxed_force_constant_N_per_m": 392, "ligand's_intrinsic_charge_e": -0.38}], "angles_degrees": {"H–Mo–O": [96, 98], "O–Mo–O": [119]}, "centre's_charge_e": {"intrinsic": 1.33, "Bader": 2.01}, "centre's_intrinsic_spin_population": 1.95, "dipole_moment_D": 1.1, "highest_filled_level_eV": -5.93, "orbital_gap_eV": 4.64, "zero_point_energy_kJ_per_mol": 342.9, "entropy_at_298_K_J_per_mol_K": 467, "strongest_harmonic_infrared_bands_[cm⁻¹,km/mol]": [[608, 366], [1106, 806], [1934, 103], [3021, 259], [3098, 169]], "atoms_Å": "Mo 0.000 0.000 0.000; H -0.019 0.582 -1.574; C -2.488 -1.373 -1.097; O -1.537 -1.064 -0.109; H -3.482 -1.078 -0.749; H -2.278 -0.860 -2.039; H -2.489 -2.452 -1.276; C 2.641 -0.979 -1.118; O 1.677 -0.828 -0.106; H 3.443 -1.620 -0.744; H 3.069 -0.013 -1.399; H 2.211 -1.442 -2.010; C -0.217 2.998 0.385; O -0.120 1.671 0.839; H 0.701 3.306 -0.123; H -1.056 3.122 -0.305; H -0.373 3.651 1.247"}}, {"species": "HCHO", "name": "formaldehyde", "formula": "CH2O", "smiles": "C=O", "spin": "singlet"}], "notes_on_the_results": {"doubts": ["The methods disagree on the spin of Mo(OMe)4: the triplet is lower in PBE0-D3(BJ) and r²SCAN-D4. Every value is for the singlet."]}, "run_times": ["search over shapes, conformers and spins, with the learned potential OrbMol-v2, 3 runs (4 to 21 atoms): 12 to 344 s each on 4 vCPUs (AMD EPYC, Intel Xeon).", "PBE0-D3(BJ) relaxations and vibrations, in the DFT code, 2 runs (17 to 21 atoms): 1,173 to 1,381 s each on 8 vCPUs (AMD EPYC).", "single points in four functionals, with PBE0's charges and bond orders, in the DFT code, 5 runs (17 to 21 atoms): 77 to 554 s each on 8 vCPUs (AMD EPYC).", "PBE0-D3(BJ) relaxations and vibrations, in the DFT code (4 atoms): 8 s on 4 vCPUs (AMD EPYC).", "single points in four functionals, with PBE0's charges and bond orders, in the DFT code (4 atoms): 11 s on 4 vCPUs (AMD EPYC).", "PBE0 single points without and with spin–orbit coupling, in the DFT code, 2 runs (21 atoms): 36 to 57 s each on 8 vCPUs (AMD EPYC).", "CCSD(T) in a triple-zeta basis, and MP2 in a quadruple-zeta one, in the DFT code, 3 runs (17 to 21 atoms): 495 to 995 s each on 32 vCPUs (AMD EPYC).", "PBE0 single points without and with spin–orbit coupling, in the DFT code, 2 runs (4 to 17 atoms): 3 to 132 s each on 4 vCPUs (AMD EPYC).", "CCSD(T) in a triple-zeta basis, and MP2 in a quadruple-zeta one, in the DFT code, in which at least one calculation stopped for want of memory (17 atoms): 203 s on 16 vCPUs (AMD EPYC).", "CCSD(T) in a triple-zeta basis, and MP2 in a quadruple-zeta one, in the DFT code (4 atoms): 4 s on 4 vCPUs (AMD EPYC).", "search for the saddle point, with the learned potential OrbMol-v2 (21 atoms): 631 s on 4 vCPUs (AMD EPYC).", "PBE0-D3(BJ) saddle search and vibrations, in the DFT code (21 atoms): 238 s on 8 vCPUs (AMD EPYC)."]}